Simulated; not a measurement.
{"formula": "Sc8Ru2Ga", "space_group": "Imm2", "property": "optical response and colour of a metal", "method": {"name": "r²SCAN", "program": "dft", "known_error": "In our tests on 21 metals, its reflectance near 633 nm missed the measured one by 4 percentage points in the median, but by 19 to 28 in copper, TiN and AuAl₂, and in an earlier test by 38 in VN."}, "notes": ["The spectrum is that of independent particles, without local fields or spin–orbit coupling. The free electrons' damping isn't calculated, but taken as 0.1 eV. The transitions between bands are smeared by 0.1 eV, and their lifetimes, which would smooth peaks and dips, are left out.", "A reflectance is a flat surface's at normal incidence, and the colour is that of its mirror reflection in daylight. They and ε are means over polarisations. The film is free-standing and has that mean ε, and the sunlight is AM1.5G. The sphere is far smaller than the wavelength, and a value for a range is a mean over photon energy.", "The lowest plasmon is taken as the first energy at which ε₁ rises through zero with an ε₂ under 2, or under 5 if that zero is sharp. The strongest peak of energy loss can lie far higher. Over 8 eV ε₁ often grazes zero, so the plasmon can be many eV wide, and another zero could have counted. Its energy hasn't been tested against measurement."], "structure": {"cell": {"a": 4.807, "b": 14.65, "c": 6.443}, "sites": [["Sc", "2a", 0, 0, 0], ["Sc", "2b", 0, 0.5, 0.2155], ["Sc", "4d", 0, 0.166, 0.6317], ["Sc", "4d", 0, 0.2099, 0.0936], ["Sc", "4d", 0, 0.3877, 0.7765], ["Ru", "4d", 0, 0.3301, 0.3976], ["Ga", "2a", 0, 0, 0.4222]], "relaxed_in": "r²SCAN", "starting_structure": "a calculated one from the Alexandria database"}, "values": {"unscreened_plasma_energy_of_free_electrons_eV": 1.67, "least_unscreened_plasma_energy_over_polarisations_eV": 1.09, "polarisation_of_plasmon_and_onset": "along a", "lowest_plasmon_eV": 12.99, "interband_onset_eV": null, "reflectance_percent": {"450 nm": 51, "550 nm": 52, "633 nm": 52, "650 nm": 52}, "permittivity_at_633_nm": {"ε1": 5.5, "ε2": 22}, "interband_ε2": {"0.5 eV": 47, "0.75 eV": 39, "1 eV": 26, "1.25 eV": 23, "1.5 eV": 22, "2 eV": 22, "3 eV": 16, "5 eV": 6.6}, "colour_CIELAB": {"L*": 77, "a*": 0, "b*": 1, "C*": 1}, "sunlight_absorbed_by_an_opaque_piece_percent": 47, "daylight_through_a_10_nm_film_percent": 22, "width_of_hyperbolic_range_eV": 0.0, "absorption_of_a_small_sphere_in_water_um2_per_um3": {"400 to 700 nm": 13, "700 to 1350 nm": 4.8}, "mean_interband_ε2_from_800_to_2500_nm": 31}, "ground_state": {"method": "r²SCAN", "program": "dft", "energy_above_hull_meV_per_atom": 28, "magnetic_order": "none"}, "notes_on_the_results": {"notes": ["The free electrons' plasma energy is 1.67 eV (1.9 along a, 1.1 along b and 1.9 along c). The plasmon is given for light polarised along a, where the crystal conducts best. That polarisation's ε₁ first rises through zero at 0.27 eV, but with an ε₂ of 73 that is too damped to count as a plasmon. The lowest zero that is sharp, or has little loss, is the plasmon at 12.99 eV.", "For light polarised along a, the ε₂ of the transitions between bands is already over 1 at 0.3 eV, the lowest energy that is looked at, so no onset is given. A clear window, in which it stays under 1 just above the plasmon, is looked for only where the plasmon lies under 5 eV.", "At 633 nm, depending on the polarisation, it reflects 48% along a, 54% along b and 53% along c, a contrast of 7 points by the unrounded values.", "The absorption of a small sphere of it in water has no strong, clear peak between 0.5 and 5 eV, but rises to 81 μm² per μm³ by 5 eV. The sphere's plasmon needs ε₁ near −3.5 and a small ε₂.", "From 2.24 eV to 2.90 eV, ε₁ is negative for one polarisation and positive for another, and that is the widest of several such stretches. But to count as hyperbolic it has to be larger in size than ε₂ in both, and no such range is 0.05 eV wide. Within that stretch it comes nearest at 2.40 eV, where ε is 4.3 + 17i along a, −2.0 + 19i along b and 2.8 + 21i along c."]}, "run_times": {"this_property": ["r²SCAN single point with independent-particle optics (11 atoms, 243 k-points, 182 bands, k·p interpolation between the k-points): 2.5 min on 4 vCPUs (AMD EPYC)."]}}